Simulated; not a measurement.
{"property": "binding energies and charge levels of a defect pair", "host": "bulk 2H-MoS₂", "formula": "MoS2", "space_group": "P6_3/mmc", "defect": "Cl on a site of S next to O on a site of S", "symbol": "Cl_S–O_S", "method": "The defects' values and the gaps are calculated by DFT, and not measured. The main ones are the hybrid HSE06's, with r²SCAN's beside them where those were obtained. The program is the DFT code, a plane-wave PAW code, at 420 eV, with one mean-value k-point in each supercell. In every functional the cell is held at the measured lattice, and the host's sites and the distances between them are r²SCAN's. At each charge r²SCAN relaxed many starts in the small cell (sites, bonds made or broken, spins and random moves), and the best of those in the main cell. HSE06 then relaxed the best few at the charges that might be stable, with further starts where a carrier might settle on one atom. Charged cells have Kumagai and Oba's correction (Phys. Rev. B 89, 195205), by our own code, with the static permittivity. Band edges are the perfect crystal's in the same functional, a hybrid's from a coarse mesh plus r²SCAN's change to a fine one, and they aren't shifted to the measured gap. As a check of the size, r²SCAN's lowest structures were relaxed again in the large cell. There is no spin–orbit coupling, dispersion term or vibrational energy. Each run's spin is collinear and fixed. Open shells with no net spin were tried only on dangling bonds in a covalent crystal, or where some moments had turned over by themselves. Holes on separate anions were mostly tried only with parallel spins, so their net spin is undecided.", "known_error": "Against 60 measured levels of pairs, most of them in Si and none a deep one in an oxide, this method's HSE06 missed by 0.09 eV on average and by at most 0.42, so close levels or spins may be in the wrong order, and 14 of the 60 came out metastable or at or beyond a band's edge. Against 18 measured binding energies HSE06 missed by 0.21 eV on average and by at most 0.74, nearly always binding too strongly. Other functionals' values weren't checked against measurements. Levels in wide-gap oxides and nitrides are probably less sure, since they move with the share of exact exchange. The large cell moved about 95% of r²SCAN's levels and bindings by 0.09 eV or less, though it tends to move a layered host's further. Searching 61 defects again, with three times the random moves, found a lower state in HSE06 for 5 of them, by 0.2 to 0.5 eV, and at 7 of 183 stable charges.", "definitions": "The two parts are nearest neighbours of their kinds of site, and an interstitial lies beside its partner or on an atom beside it. A binding energy is the separate parts' energy less the pair's, so it's positive where they attract. At a fixed charge the parts share it in the cheapest way that their counted states allow, which may leave a hole (h⁺) or an electron (e⁻) to the crystal. At a given Fermi level each has its own stable charge, and electrons come and go at that level. A neutral defect is the lowest of its neutral state and its charged ones with their carriers given to the crystal, at the band's edge or self-trapped. Each charge has the lowest sites, shape and spin that were found for it, so a level may join states on unlike sites. Levels are thermodynamic. Stable charges, structures and unlabelled values are HSE06's. A level at or just beyond an edge is of a localised state, and may lie inside the real gap, above all where HSE06's is too narrow. Another functional's values are for the same charges, from its own valence band, and may lie outside its own gap. They're left out where no such state was obtained in it, or its lowest isn't counted. A state isn't counted if a carrier has over 30% of its weight spread on the far half of the atoms, so shallow, hydrogen-like levels are missing, and such a donor or acceptor shows as charged across the gap. Nor is one in which the host breaks down at an extreme charge, by joining its anions with more holes than the parts bring or by further atoms leaving their sites, though most that have a milder charge's shape do count, as do most pairs with v_O at +2. Such states weren't searched in full. A state's energy is its cell's less the perfect cell's, with its electrons exchanged at the valence band's top and no reservoir for its atoms. Its nearest atoms are in Å from its middle. An atom's moment is the spin in its share of the cell, which can be a neighbour's dangling bond's. A small v is a vacancy.", "notes_with_values_in_HSE06_unless_they_name_another_method": [], "band_gap_eV": {"HSE06": 1.44, "r2SCAN": 1.0}, "binding_energies": {"at_fixed_charge": [{"reaction": "Cl_S(+1) + O_S(0) → Cl_S–O_S(+1)", "binding_eV": {"HSE06": 0.09, "r2SCAN": 0.1, "r2SCAN_in_the_large_cell": 0.09}}, {"reaction": "Cl_S(0) + O_S(0) → Cl_S–O_S(0)", "binding_eV": {"HSE06": 0.17, "r2SCAN": 0.16, "r2SCAN_in_the_large_cell": 0.15}}], "by_fermi_level_in_HSE06": [{"fermi_level": "the valence band's top", "reaction": "Cl_S(+1) + O_S(0) → Cl_S–O_S(+1)", "binding_eV": {"HSE06": 0.09}}, {"fermi_level": "mid-gap", "reaction": "Cl_S(+1) + O_S(0) → Cl_S–O_S(+1)", "binding_eV": {"HSE06": 0.09}}, {"fermi_level": "the conduction band's bottom", "reaction": "Cl_S(0) + O_S(0) → Cl_S–O_S(0)", "binding_eV": {"HSE06": 0.17}}], "between_neutral_defects_in_HSE06": {"binding_eV": {"HSE06": 0.17}, "with_their_carriers_in_the_crystal": []}, "further_apart_in_r2SCAN": {"charge": 1, "about": "Some pairings beyond nearest neighbours, on the nearest pair's kinds of site, each relaxed once at its spin, with no search. A negative energy means that it's bound more strongly.", "pairings": [{"sites_apart_Å": 4.44, "energy_above_the_nearest_pair_eV": {"r2SCAN": 0.16}}, {"sites_apart_Å": 4.77, "energy_above_the_nearest_pair_eV": {"r2SCAN": 0.08}}]}}, "stable_charges_in_HSE06": [1, 0], "charge_transition_levels": [{"transition": "(+1/0)", "above_valence_band_eV": {"HSE06": 0.81, "r2SCAN": 0.63, "r2SCAN_in_the_large_cell": 0.65}, "below_conduction_band_in_HSE06_eV": 0.63}], "parts_alone": {"Cl_S": {"stable_charges_in_HSE06": [1, 0], "charge_transition_levels": [{"transition": "(+1/0)", "above_valence_band_eV": {"HSE06": 0.89, "r2SCAN": 0.69, "r2SCAN_in_the_large_cell": 0.71}, "below_conduction_band_in_HSE06_eV": 0.55}]}, "O_S": {"stable_charges_in_HSE06": [0], "charge_transition_levels": []}}, "states": [{"method": "HSE06", "charge": 1, "stable_for_fermi_levels_eV": [0.0, 0.81], "net_spin_μB": 0, "structure": "One O lies 0.61 Å from a 3-fold site of S, with 3 Mo at 2.04 Å. One Cl lies on a 3-fold site of S, with 3 Mo at 2.46 Å and 1 O at 2.70 Å. Those two atoms are 2.70 Å apart.", "energy_eV": {"HSE06": 159.664}, "of_which_Kumagai_Oba_correction_eV": 0.083, "nearest_atoms": ["O 0.00 0.00 -1.35", "Cl 0.00 0.00 1.35", "Mo 0.00 -1.78 -0.35", "Mo -1.54 0.89 -0.35", "Mo 1.54 0.89 -0.35", "S 1.57 2.67 -1.93", "S -1.57 2.68 -1.93", "S 1.53 -2.70 -1.93", "S -1.53 -2.70 -1.92", "S -3.10 0.02 -1.93", "S 3.11 0.02 -1.93", "S 1.60 2.74 1.14", "S -1.60 2.74 1.14", "S 1.57 -2.76 1.14", "S -1.57 -2.76 1.14", "S -3.18 0.02 1.14", "S 3.18 0.02 1.14"], "next_state_found": {"method": "HSE06", "higher_by_eV": {"HSE06": 0.03}, "net_spin_μB": 0, "structure": "One Cl lies on a 3-fold site of S, with 3 Mo at 2.44 to 2.47 Å and 3 S at 3.10 to 3.13 Å. One O lies 0.52 Å from a 3-fold site of S, with 3 Mo at 2.03 to 2.06 Å. Those two atoms are 3.16 Å apart."}}, {"method": "HSE06", "charge": 0, "stable_for_fermi_levels_eV": [0.81, 1.44], "net_spin_μB": 1, "structure": "One O lies 0.61 Å from a 3-fold site of S, with 3 Mo at 2.00 to 2.06 Å. One Cl lies 0.31 Å from a 3-fold site of S, with 3 Mo at 2.47 to 2.71 Å, 1 O at 2.78 Å and 2 S at 3.09 to 3.10 Å. Those two atoms are 2.78 Å apart. Its largest moments, in μB, are 0.65 on Mo, 0.17 on Mo and 0.16 on Mo.", "energy_eV": {"HSE06": 160.476}, "of_which_Kumagai_Oba_correction_eV": 0, "nearest_atoms": ["O 0.06 0.04 -1.39", "Cl -0.06 -0.04 1.39", "Mo 1.61 0.93 -0.51", "Mo 0.04 -1.76 -0.38", "Mo -1.51 0.91 -0.38", "S -1.54 -2.74 1.10", "S -3.14 0.04 1.10", "S 1.58 -2.68 -1.96", "S -1.53 2.70 -1.96", "S -3.06 0.04 -1.97", "S -1.49 -2.67 -1.96", "S 1.62 -2.73 1.10", "S 1.61 2.76 -2.02", "S -1.56 2.77 1.10", "S 3.19 0.01 -2.01", "S 1.64 2.74 1.06", "S 3.19 0.06 1.06", "S -1.54 0.94 4.20", "S 0.04 -1.81 4.20"], "next_state_found": {"method": "HSE06", "higher_by_eV": {"HSE06": 0.08}, "net_spin_μB": 1, "structure": "One O lies 0.51 Å from a 3-fold site of S, with 3 Mo at 2.04 to 2.06 Å. One Cl lies 0.33 Å from a 3-fold site of S, with 3 Mo at 2.45 to 2.83 Å, 2 S at 3.00 to 3.12 Å and 1 O at 3.02 Å. Those two atoms are 3.02 Å apart. Its largest moments, in μB, are 0.76 on Mo and 0.10 on Mo."}}, {"method": "HSE06", "charge": -1, "stable_for_fermi_levels_eV": null, "net_spin_μB": 0, "structure": "One O lies 0.60 Å from a 3-fold site of S, with 3 Mo at 1.97 to 2.07 Å. One Cl lies 0.45 Å from a 3-fold site of S, with 3 Mo at 2.48 to 2.95 Å, 1 O at 2.90 Å and 4 S at 3.01 to 3.20 Å. Those two atoms are 2.90 Å apart.", "energy_eV": {"HSE06": 162.033}, "of_which_Kumagai_Oba_correction_eV": 0.185}], "search": {"charges_tried": [-3, -2, -1, 0, 1, 2, 3], "r2SCAN_relaxations_in_the_small_cell": 250, "r2SCAN_relaxations_in_the_main_cell": 29, "HSE06_relaxations": 9}, "host_crystal": {"lattice": "measured (Physical Review B 65, 0921051, 2002), with the atoms relaxed in r²SCAN", "primitive_cell_Å": ["3.1690 0.0000 0.0000", "-1.5845 2.7444 0.0000", "0.0000 0.0000 12.3240"], "atoms_Å": ["Mo 0.0000 1.8296 3.0810", "Mo 1.5845 0.9148 9.2430", "S 0.0000 1.8296 7.6898", "S 1.5845 0.9148 4.6342", "S 1.5845 0.9148 1.5278", "S 0.0000 1.8296 10.7962"], "static_permittivity_in_r2SCAN_xx_yy_zz": [14.9, 14.9, 6.0], "supercells": {"small": {"atoms": 72, "nearest_image_Å": 11}, "main": {"atoms": 120, "nearest_image_Å": 12.7, "matrix": [[4, 0, 0], [0, -1, -1], [3, 5, 0]], "k_point": [0.23, 0.27, 0.25]}, "large": {"atoms": 240, "nearest_image_Å": 17.6}}}, "run_times": ["search of many r²SCAN relaxations, four at a time, in the small cell, 10 runs (72 atoms): 467 to 2,586 s each on 16 vCPUs (AMD EPYC).", "r²SCAN relaxation, in the main cell, 36 runs: 51 to 445 s each on 8 vCPUs (AMD EPYC, Intel Xeon).", "HSE06 band edges, in the primitive cell (6 atoms): 14 s on 32 vCPUs (AMD EPYC).", "r²SCAN band edges, in the primitive cell, 2 runs (6 atoms): 10 s each on 32 vCPUs (AMD EPYC).", "HSE06 relaxation, in the main cell, 10 runs: 6 to 15 s each on one H100.", "r²SCAN relaxation, in the large cell: 50 s on 32 vCPUs (AMD EPYC).", "r²SCAN relaxation, in the large cell, 3 runs: 5 to 10 s each on one H100."]}